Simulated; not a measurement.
{"formula": "HfZrTiNi3PdAs4", "space_group": "Pm", "property": "electric field gradients and quadrupole couplings", "method": {"name": "r²SCAN", "program": "our DFT code", "known_error": "In our tests on 74 crystals, 83 quadrupole couplings of various elements lay typically 10% from the measured ones, and within 25% four times in five, though small ones can be far off."}, "notes": ["The gradients are for atoms at rest. Vzz is the tensor's principal value of largest size. A coupling is the size of eQVzz/h, for the isotope's tabulated quadrupole moment Q (Stone, IAEA, INDC(NDS)-0833, 2021). A site's number counts its element's sites in the structure's order.", "Spin–orbit coupling is left out, which can move the gradients at and beside Hf. In our tests it moved some heavy elements' by next to nothing, and Bi's in Bi₂Se₃ by over half."], "caution": "Some of these results are doubtful; see the notes after them.", "structure": {"cell": {"a": 6.364, "b": 3.797, "c": 7.242, "beta": 90.84}, "sites": [["Hf", "1a", 0, 0, 0], ["Zr", "1b", 0.0686, 0.5, 0.6178], ["Ti", "1b", 0.5617, 0.5, 0.483], ["Ni", "1a", 0.9046, 0, 0.3637], ["Ni", "1b", 0.1541, 0.5, 0.2509], ["Ni", "1b", 0.6832, 0.5, 0.8688], ["Pd", "1a", 0.3891, 0, 0.7483], ["As", "1a", 0.2931, 0, 0.3998], ["As", "1a", 0.7728, 0, 0.6748], ["As", "1b", 0.3028, 0.5, 0.9558], ["As", "1b", 0.7659, 0.5, 0.1902]], "relaxed_in": "r²SCAN", "starting_structure": "a calculated one from the Open Quantum Materials Database"}, "values": {"sites": {"Hf": {"Vzz_1e21_V_per_m2": 13.4, "asymmetry": 0.93, "isotope": "177Hf", "quadrupole_coupling_size_MHz": 1092, "highest_NQR_line_MHz": 212}, "Zr": {"Vzz_1e21_V_per_m2": -3.4, "asymmetry": 0.28, "isotope": "91Zr", "quadrupole_coupling_size_MHz": 14.5, "highest_NQR_line_MHz": 4.28}, "Ti": {"Vzz_1e21_V_per_m2": -2.09, "asymmetry": 0.73, "isotope": "49Ti", "quadrupole_coupling_size_MHz": 12.5, "highest_NQR_line_MHz": 2.52}, "Ni1": {"Vzz_1e21_V_per_m2": 3.8, "asymmetry": 0.08, "isotope": "61Ni", "quadrupole_coupling_size_MHz": 14.9, "highest_NQR_line_MHz": 7.46}, "Ni2": {"Vzz_1e21_V_per_m2": -1.58, "asymmetry": 0.23, "isotope": "61Ni", "quadrupole_coupling_size_MHz": 6.2, "highest_NQR_line_MHz": 3.13}, "Ni3": {"Vzz_1e21_V_per_m2": 0.9, "asymmetry": 0.43, "isotope": "61Ni", "quadrupole_coupling_size_MHz": 3.52, "highest_NQR_line_MHz": 1.81}, "Pd": {"Vzz_1e21_V_per_m2": null}, "As1": {"Vzz_1e21_V_per_m2": 11.2, "asymmetry": 0.27, "Vzz_axis": "towards a neighbouring Pd", "isotope": "75As", "quadrupole_coupling_size_MHz": 84.4, "highest_NQR_line_MHz": 42.7}, "As2": {"Vzz_1e21_V_per_m2": 4.56, "asymmetry": 0.28, "Vzz_axis": "towards a neighbouring Ni", "isotope": "75As", "quadrupole_coupling_size_MHz": 34.3, "highest_NQR_line_MHz": 17.3}, "As3": {"Vzz_1e21_V_per_m2": -0.83, "asymmetry": 0.75, "Vzz_axis": "along b", "isotope": "75As", "quadrupole_coupling_size_MHz": 6.21, "highest_NQR_line_MHz": 3.38}, "As4": {"Vzz_1e21_V_per_m2": 12.4, "asymmetry": 0.87, "Vzz_axis": "at 43° to its shortest bond (to Ni)", "isotope": "75As", "quadrupole_coupling_size_MHz": 93.4, "highest_NQR_line_MHz": 52.3}}}, "ground_state": {"method": "r²SCAN", "program": "our DFT code", "energy_above_hull_meV_per_atom": 28, "magnetic_order": "none"}, "notes_on_the_results": {"notes": ["In 10²¹ V/m², Vzz comes out as +2.58 (asymmetry 0.37) at Pd. That isn't given as a value, since it's what is left of large parts that cancel, on which our codes have disagreed.", "By Löwdin's projections, As1's p orbital along the axis of Vzz holds 1.22 electrons, and the two across it 1.33 each on average; As2's p orbital along the axis of Vzz holds 1.31 electrons, and the two across it 1.32 each on average; As4's p orbital along the axis of Vzz holds 1.20 electrons, and the two across it 1.33 each on average. These counts move charge from anions to cations, so they compare only between sites with like neighbours, and to about 0.03 electron. In our tests an imbalance of under 0.2 electron followed the gradient poorly.", "The gradient at Ni1, Ni2 and Ni3 is less sure than the known error says. In our repeats of gradients over 0.3 × 10²¹ V/m² that passed our other checks, our DFT code's and VASP's sizes differed by over a quarter at 17 of 48 sites of Ni and 12 of 44 of Ir, against 4% of all others.", "At Hf, Zr, Ti, Ni1, Ni2 and Ni3, a coarser mesh of k-points may change the gradient by up to a quarter, or by 0.04 × 10²¹ V/m² where it is small.", "Where the asymmetry is near 1, Vzz's sign and axis say little."]}, "run_times": {"this_property": ["Our DFT code, r²SCAN single point with electric field gradients, 2 runs (11 atoms): 44 s (512 k-points) and 52 s (1,092 k-points) on 16 vCPUs (AMD EPYC).", "Our DFT code, r²SCAN single point (11 atoms, 512 k-points): 43 s on 16 vCPUs (AMD EPYC).", "Together these used 37 vCPU-minutes."]}}